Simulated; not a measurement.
{"formula": "Sc4Ir2In5", "space_group": "P2/m", "property": "relaxed structure and formation energy", "method": {"name": "r²SCAN", "program": "dft", "known_error": "On alloys and other crystals with few anions or none in our tests, it missed measured formation enthalpies by 0.05 eV per atom and volumes by 1.5% on average. Its competing phases and elements may have used any of our builds. Put on one zero, their energies agreed within 0.13 meV per atom in nine of ten, but about one magnetic run in fifty ended in another state."}, "notes": ["A learned potential took the relaxation's first steps, and DFT finished it. No distortion of lower symmetry was looked for, except any that an order of spins or orbitals brings, so the crystal may be unstable against one.", "The values with spin–orbit coupling rest on a further run, with no atom moved. All the others leave it out.", "The hull is built from a list of measured and predicted phases of these elements, in the same method. Most of those were relaxed by a learned potential and then loosely by DFT, which in a few left the potential's cell as it was.", "In our tests the cohesive energies of 22 transition metals missed by 0.4 eV per atom on average, and a compound carries its elements' errors in proportion.", "The states at the Fermi level are averaged over about 0.1 eV.", "A label such as Sc1 counts that element's sites, in the structure's order.", "The formation energy is relative to hcp Sc (ferromagnetic in r²SCAN, unlike the real metal; the moments lower that metal by about 40 meV per Sc atom), fcc Ir and tetragonal In.", "Our list of phases has no other structure of this formula, so none was compared."], "values": {"formation_energy_eV_per_atom": -0.68, "energy_above_hull_meV_per_atom": 9, "cohesive_energy_eV_per_atom": 4.53, "band_gap_eV": 0.0, "states_at_fermi_level_per_eV_per_atom": 0.54, "unenhanced_sommerfeld_coefficient_mJ_per_K2_per_mol_of_atoms": 1.27, "density_g_per_cm3": 8.12, "volume_Å3_per_atom": 21.15, "magnetic_order": "none", "formation_energy_with_spin_orbit_eV_per_atom": -0.679, "band_gap_with_spin_orbit_eV": 0.0, "states_at_fermi_level_with_spin_orbit_per_eV_per_atom": 0.52, "dimensions_of_bonding": 3, "is_polar": false, "nearest_neighbours_Å": {"Sc–Ir": 2.64, "Ir–In": 2.84, "In–In": 2.99}, "neighbours": {"Sc1": "4 Ir (2 at 2.75 and 2 at 2.78 Å), 6 In (2 at 3.21, 2 at 3.23 and 2 at 3.25 Å) and 3 Sc (2 at 3.25 and 1 at 3.42 Å)", "Sc2": "2 Ir at 2.64 Å (76° apart), 8 In at 3.10 to 3.27 Å and 2 Sc at 3.25 Å", "Ir": "6 Sc (2 at 2.64, 2 at 2.75 and 2 at 2.78 Å), 2 In at 2.84 and 2.86 Å and 1 Ir at 2.89 Å", "In1": "6 In (2 at 2.99, 2 at 3.12 and 2 at 3.25 Å) and 4 Sc at 3.14 Å", "In2": "1 Ir at 2.86 Å, 5 In at 3.12 to 3.30 Å and 6 Sc (2 at 3.23, 2 at 3.25 and 2 at 3.27 Å)", "In3": "1 Ir at 2.84 Å, 5 In at 2.99 to 3.57 Å and 6 Sc (2 at 3.10 and 4 at 3.21 Å)"}, "lowest_mixture_of_other_formulas": [{"formula": "Sc3Ir2In4", "space_group": "P-6", "share_of_atoms": 0.545, "formation_energy_eV_per_atom": -0.7, "structure_is_from": "our own calculations"}, {"formula": "Sc5Ir2In4", "space_group": "Pbam", "share_of_atoms": 0.333, "formation_energy_eV_per_atom": -0.779, "structure_is_by_analogy": true}, {"formula": "ScIn3", "space_group": "Pm-3m", "share_of_atoms": 0.121, "formation_energy_eV_per_atom": -0.396, "structure_is_from": "the Materials Project"}], "energy_above_that_mixture_meV_per_atom": 9}, "structure": {"cell": {"a": 7.604, "b": 3.246, "c": 9.456, "beta": 94.39}, "sites": [["Sc", "2m", 0.2944, 0, 0.5615], ["Sc", "2m", 0.3172, 0, 0.1463], ["Ir", "2n", 0.4184, 0.5, 0.3569], ["In", "1b", 0, 0.5, 0], ["In", "2n", 0.0407, 0.5, 0.3311], ["In", "2n", 0.3357, 0.5, 0.8549]], "relaxed_in": "r²SCAN", "before_relaxation": {"source": "a calculated one from the Alexandria database", "space_group": "P2/m", "cell": {"a": 7.725, "b": 3.201, "c": 9.559, "beta": 93.87}, "sites": [["Sc", "2m", 0.2936, 0, 0.5634], ["Sc", "2m", 0.3106, 0, 0.1479], ["Ir", "2n", 0.4198, 0.5, 0.3581], ["In", "1b", 0, 0.5, 0], ["In", "2n", 0.0401, 0.5, 0.332], ["In", "2n", 0.3422, 0.5, 0.8593]]}}, "notes_on_the_results": {"notes": ["The relaxed crystal is itself among the listed phases, one from Alexandria.", "No lower state came from starting with parallel or opposed spins."]}, "run_times": {"relaxation_and_ground_state": ["The learned potential PET-MAD, first guess at the structure, which DFT may not use (11 atoms): 11 s on 4 vCPUs (AMD EPYC).", "r²SCAN single point, 3 runs (11 atoms): from 13 s (144 k-points, light settings) to 18 s (48 k-points, spin-polarised) on 4 vCPUs (AMD EPYC), summing to 44 s.", "r²SCAN single point, 9 runs: from 9 s (11 atoms, 144 k-points, spin-polarised, light settings) to 21 s (22 atoms, 72 k-points, spin-polarised, light settings) on 16 vCPUs (AMD EPYC), summing to 2.0 min.", "r²SCAN relaxation (11 atoms, 160 k-points, 6 steps): 14 s on 16 vCPUs (AMD EPYC).", "r²SCAN single point with band energies (11 atoms, 180 k-points, bands at 289 k-points): 16 s on 16 vCPUs (AMD EPYC).", "r²SCAN single point with density of states (11 atoms, 108 k-points, 864-point k-mesh for the density of states): 13 s on 16 vCPUs (AMD EPYC).", "r²SCAN+SOC single point with density of states (11 atoms, 108 k-points, 864-point k-mesh for the density of states): 53 s on 16 vCPUs (AMD EPYC).", "Together these used 62 vCPU-minutes."]}}